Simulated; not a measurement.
{"formula": "ZrVAs", "space_group": "I4/mmm", "property": "optical response and colour of a metal", "method": {"name": "r²SCAN", "program": "dft", "known_error": "In our tests on 21 metals, its reflectance near 633 nm missed the measured one by 4 percentage points in the median, but by 19 to 28 in copper, TiN and AuAl₂, and in an earlier test by 38 in VN."}, "notes": ["The spectrum is that of independent particles, without local fields or spin–orbit coupling. The free electrons' damping isn't calculated, but taken as 0.1 eV. The transitions between bands are smeared by 0.1 eV, and their lifetimes, which would smooth peaks and dips, are left out.", "A reflectance is a flat surface's at normal incidence, and the colour is that of its mirror reflection in daylight. They and ε are means over polarisations. The film is free-standing and has that mean ε, and the sunlight is AM1.5G. The sphere is far smaller than the wavelength, and a value for a range is a mean over photon energy.", "These are the figures of the magnetic order that is given, and can change much with that order. The plasma energy and colour can be far off if the moments are false.", "The lowest plasmon is taken as the first energy at which ε₁ rises through zero with an ε₂ under 2, or under 5 if that zero is sharp. The strongest peak of energy loss can lie far higher. Over 8 eV ε₁ often grazes zero, so the plasmon can be many eV wide, and another zero could have counted. Its energy hasn't been tested against measurement."], "caution": "The crystal's structure or ground state is in some doubt; see the notes after the results.", "values": {"unscreened_plasma_energy_of_free_electrons_eV": 3.47, "least_unscreened_plasma_energy_over_polarisations_eV": 3.07, "polarisation_of_plasmon_and_onset": "across c", "lowest_plasmon_eV": 19.4, "interband_onset_eV": null, "reflectance_percent": {"450 nm": 54, "550 nm": 56, "633 nm": 55, "650 nm": 55}, "permittivity_at_633_nm": {"ε1": 3.9, "ε2": 25}, "interband_ε2": {"0.5 eV": 46, "0.75 eV": 29, "1 eV": 29, "1.25 eV": 27, "1.5 eV": 25, "2 eV": 25, "3 eV": 12, "5 eV": 10}, "colour_CIELAB": {"L*": 79, "a*": -1, "b*": 2, "C*": 2}, "sunlight_absorbed_by_an_opaque_piece_percent": 44, "daylight_through_a_10_nm_film_percent": 19, "width_of_hyperbolic_range_eV": 0.0, "absorption_of_a_small_sphere_in_water_um2_per_um3": {"400 to 700 nm": 15, "700 to 1350 nm": 4.5}, "mean_interband_ε2_from_800_to_2500_nm": 30}, "structure": {"cell": {"a": 3.769, "c": 14.209}, "sites": [["Zr", "4e", 0, 0, 0.1742], ["V", "4c", 0, 0.5, 0], ["As", "4e", 0, 0, 0.3729]], "relaxed_in": "r²SCAN", "starting_structure": "a calculated one, made by putting other elements into a structure from the Materials Project or the Crystallography Open Database and relaxing it with the learned potential PET-OMat"}, "ground_state": {"method": "r²SCAN", "program": "dft", "energy_above_hull_meV_per_atom": 0, "magnetic_order": "antiferromagnetic"}, "notes_on_the_results": {"notes": ["The free electrons' plasma energy is 3.47 eV (3.7 across c and 3.1 along c). The plasmon is given for light polarised across c, where the crystal conducts best. That polarisation's ε₁ first rises through zero at 0.78 eV, but with an ε₂ of 28 that is too damped to count as a plasmon. The lowest zero that is sharp, or has little loss, is the plasmon at 19.40 eV.", "Up to 8 eV, the mean ε₂ of the transitions between bands has a local peak of 11 at 6.7 eV. For light polarised across c, the ε₂ of the transitions between bands is already over 1 at 0.3 eV, the lowest energy that is looked at, so no onset is given. A clear window, in which it stays under 1 just above the plasmon, is looked for only where the plasmon lies under 5 eV.", "The absorption of a small sphere of it in water has no strong, clear peak between 0.5 and 5 eV, but rises to 44 μm² per μm³ by 5 eV. The sphere's plasmon needs ε₁ near −3.5 and a small ε₂.", "From 6.19 eV to 6.47 eV, ε₁ is negative for one polarisation and positive for another, and that is the widest of several such stretches. But to count as hyperbolic it has to be larger in size than ε₂ in both, and no such range is 0.05 eV wide. Within that stretch it comes nearest at 6.36 eV, where ε is −0.35 + 9.6i across c and 2.3 + 9.3i along c.", "The remaining notes are on the crystal's structure and ground state.", "Only some starts reach its moments, and DFT often gives such a metal moments that the real one lacks, so this one's may not be real."]}, "run_times": {"this_property": ["r²SCAN single point with independent-particle optics (6 atoms, 1,125 k-points, 51 empty bands, k·p interpolation between the k-points, spin-polarised): 7.0 min on 16 vCPUs (AMD EPYC)."]}}